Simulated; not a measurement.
{"formula": "BaAlBO4", "space_group": "Cm", "property": "effective masses", "method": {"name": "r²SCAN without spin–orbit coupling or phonons, as the bare bands' conductivity masses, averaged over each edge's carriers at 300 K", "program": "The DFT code and BoltzTraP2 26.3.1", "known_error": "In our tests against HSE06 with spin–orbit coupling, r²SCAN's mean masses were 8% off for the electrons of 12 semiconductors and 13% off for the holes of nine, which were mostly too light."}, "notes": ["A carrier's mass is the harmonic mean over directions.", "The distance to the next band is the least at one k-point, among the states within 0.1 eV of the edge.", "Coordinates of k are in the reciprocal axes of the conventional cell.", "The remaining notes are on the crystal's structure and ground state.", "The gap in r²SCAN is typically 20 to 30% too narrow, by our tests."], "structure": {"cell": {"a": 8.806, "b": 5.204, "c": 5.036, "beta": 124.73}, "sites": [["Ba", "2a", 0, 0, 0], ["Al", "2a", 0.4825, 0, 0.4853], ["B", "2a", 0.7306, 0, 0.2335], ["O", "2a", 0.5665, 0, 0.2445], ["O", "2a", 0.6664, 0, 0.8917], ["O", "4b", 0.3439, 0.2695, 0.3984]], "relaxed_in": "r²SCAN", "starting_structure": "a calculated one, made by putting other elements into a structure from the Materials Project or the Crystallography Open Database and relaxing it with the learned potential PET-OMat"}, "values": {"electron_mass_mₑ": 0.52, "electron_masses_by_direction_mₑ": {"at 15° from c": 0.45, "at 15° from the normal to the bc plane": 0.55, "along b": 0.59}, "electron_density_of_states_mass_mₑ": 0.52, "effective_density_of_conduction_states_at_300_K_per_cm3": 9.3e+18, "conduction_bottom_at": "Γ", "distance_to_the_next_conduction_band_eV": 2.68, "hole_mass_mₑ": 2.1, "hole_masses_by_direction_mₑ": {"along b": 1.1, "at 13° from a": 2.0, "at 13° from the normal to the ab plane": 13}, "hole_density_of_states_mass_mₑ": 5.2, "effective_density_of_valence_states_at_300_K_per_cm3": 3e+20, "valence_top_at": "zone-boundary point k = (0, 0, 0.5)", "distance_to_the_next_valence_band_eV": 0.05}, "ground_state": {"method": "r²SCAN", "program": "dft", "energy_above_hull_meV_per_atom": 26, "magnetic_order": "none"}, "run_times": {"this_property": ["r²SCAN single point with band energies, 5 runs (7 atoms, 105 k-points): from 13 s to 25 s (both of those: bands at 320 k-points) on 4 vCPUs (AMD EPYC), summing to 1.7 min.", "BoltzTraP2, band interpolation and Boltzmann transport (7 atoms, 3 bands, 662 irreducible k-points): 6 s on 4 vCPUs (AMD EPYC).", "Together these used 7.3 vCPU-minutes."]}}